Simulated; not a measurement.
{"formula": "FeRuRh2", "space_group": "I4/mmm", "property": "electric field gradients and quadrupole couplings", "method": {"name": "r²SCAN", "program": "dft", "known_error": "In our tests on 74 crystals, none a known magnet or with a U, 83 quadrupole couplings lay typically 10% from the measured ones, but small ones can be far off, and in four salts with nearly degenerate d orbitals Fe's Mössbauer splittings were mostly 1.6 to 3 times too large."}, "notes": ["The gradients are for atoms at rest. Vzz is the tensor's principal value of largest size. A coupling is the size of eQVzz/h, for the isotope's tabulated quadrupole moment Q (Stone, IAEA, INDC(NDS)-0833, 2021).", "The gradients are those of the magnetic state, whose order, uneven filling of the orbitals or slight distortion can give a site a gradient or an asymmetry that the structure's symmetry forbids. Where it makes a site's atoms differ, the largest is given. An NQR line leaves out the hyperfine field of that order, which would split it.", "The remaining notes are on the crystal's structure and ground state.", "r²SCAN puts the magnetic metals Cr, Fe and Co too low in energy beside many of their compounds, so one that has been made can seem unstable, most of all where that element is among its competing phases.", "r²SCAN can give a metal moments that are too large, or that the real one lacks, and can choose the wrong order."], "caution": "Some of these results are doubtful; see the notes after them.", "structure": {"cell": {"a": 3.751, "c": 7.601}, "sites": [["Fe", "2a", 0, 0, 0], ["Ru", "2b", 0, 0, 0.5], ["Rh", "4d", 0, 0.5, 0.25]], "relaxed_in": "r²SCAN", "starting_structure": "a calculated one from the Alexandria database"}, "values": {"sites": {"Fe": {"Vzz_1e21_V_per_m2": 1.79, "asymmetry": 0.11}, "Ru": {"Vzz_1e21_V_per_m2": 1.5, "asymmetry": 0.13, "Vzz_axis": "at 85° to its shortest bond (to Fe)", "isotope": "101Ru", "quadrupole_coupling_size_MHz": 16.7, "highest_NQR_line_MHz": 4.99}, "Rh": {"Vzz_1e21_V_per_m2": 1.21, "asymmetry": 0.64}}}, "ground_state": {"method": "r²SCAN", "program": "dft", "energy_above_hull_meV_per_atom": 105, "magnetic_order": "antiferromagnetic"}, "notes_on_the_results": {"notes": ["By Löwdin's projections, Ru's d orbitals hold 7.32 electrons, and dxy + dx²−y² − (dxz + dyz)/2 − dz² is +0.13, with z along the axis of Vzz. These counts move charge from anions to cations, so they compare only between sites with like neighbours, and to about 0.03 electron. A positive imbalance makes Vzz more positive, but uneven p orbitals, which aren't counted, often outweigh it.", "At Fe and Rh, a coarser mesh of k-points may change the gradient by up to a quarter, or by 0.04 × 10²¹ V/m² where it is small.", "The remaining notes are on the crystal's structure and ground state.", "A non-collinear magnetic order, of which none was calculated, is likely to be lower.", "In its magnetic order, a distortion strains the crystal by up to 0.4% and shifts atoms by up to 0.01 Å, which is averaged out in the structure that is given."]}, "run_times": {"this_property": ["r²SCAN single point with electric field gradients, 2 runs (8 atoms, spin-polarised): 66 s (1,944 k-points) and 2.0 min (3,888 k-points) on 16 vCPUs (Intel Xeon).", "r²SCAN single point (8 atoms, 882 k-points, spin-polarised): 19 s on 16 vCPUs (AMD EPYC).", "Together these used 55 vCPU-minutes."]}}